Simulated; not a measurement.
{"formula": "BaMo2TeO9", "space_group": "P2_1", "property": "surface energy and band edges", "of": {"face": "(1 0 0)", "termination": "O (out of 3 O), with 2 O (out of 3 O) at 0.22 Å and Mo2O at 1.31 Å beneath it as cut"}, "method": {"name": "r²SCAN on a slab, with HSE06 for the band edges that are marked so", "program": "dft", "known_error": "In our tests on ten faces, ionisation energies were on average 0.4 eV off in HSE06 and 0.8 in r²SCAN, and up to 1.1 and 1.7 too low (MgO), and seven faces' affinities 0.3 and 0.4 eV off on average, and up to 0.9 and 1.2; the surface energy is untested."}, "notes": ["The band edges are the crystal's own, and leave out the face's states in the gap.", "The cut isn't flat, but goes round some atoms.", "The cut breaks 9.1 Ba–O (2.78 to 3.23 Å) and 3.0 Mo–O (2.03 Å) bonds per nm², for the two new faces together.", "The slab is bare and stoichiometric. A learned potential (PET-OMat) chose its cut and starting positions, from which r²SCAN relaxed it, with its middle held. A reconstruction may have been missed.", "The values leave out spin–orbit coupling.", "The remaining notes are on the crystal's structure and ground state.", "In a wide-gap oxide of Ti, V, Nb, Ta, Mo or W, the gap in r²SCAN is typically 0 to 15% below the measured edge of absorption, by our tests."], "caution": "Some of these results are doubtful; see the notes after them.", "structure": {"cell": {"a": 5.566, "b": 7.488, "c": 8.852, "beta": 90.74}, "sites": [["Ba", "2a", 0.2221, 0, 0.4333], ["Mo", "2a", 0.2759, 0.5273, 0.2719], ["Mo", "2a", 0.2893, 0.7065, 0.8254], ["Te", "2a", 0.1168, 0.2682, 0.9227], ["O", "2a", 0.0029, 0.1492, 0.6947], ["O", "2a", 0.0393, 0.4864, 0.8312], ["O", "2a", 0.0484, 0.3492, 0.1289], ["O", "2a", 0.2103, 0.6868, 0.0578], ["O", "2a", 0.211, 0.7237, 0.6343], ["O", "2a", 0.2737, 0.3727, 0.4183], ["O", "2a", 0.4716, 0.9081, 0.8566], ["O", "2a", 0.4844, 0.0495, 0.171], ["O", "2a", 0.4823, 0.6845, 0.3363]], "relaxed_in": "r²SCAN", "starting_structure": "a measured one from the Crystallography Open Database", "slab": {"atoms": 78, "thickness_A": 16.7, "surface_cell": {"a": 7.49, "b": 8.85, "gamma": 90.0}}}, "values": {"surface_energy_J_per_m2": 0.48, "ionisation_energy_eV": 8.47, "electron_affinity_eV": 5.33, "ionisation_energy_hse06_eV": 9.16, "electron_affinity_hse06_eV": 5.07, "gap_at_face_eV": 2.51, "filled_surface_states_above_valence_top_eV": 0.63, "tensile_surface_stress_averaged_over_directions_N_per_m": -0.3, "outer_atoms_move_out_from_slab_middle_A": {"O": 0.04}}, "ground_state": {"method": "r²SCAN", "program": "dft", "energy_above_hull_meV_per_atom": 4, "magnetic_order": "none"}, "notes_on_the_results": {"notes": ["Relaxing moves O atoms by up to 1.2 Å, so the values are of a face that has rearranged, and may no longer end as it was cut.", "Another cut of this face, which the learned potential puts about as low or lower, wasn't calculated to the end or failed a check."]}, "run_times": {"this_property": ["The learned potential PET-OMat, first guess at the structure, which DFT may not use (26 atoms): 10 s on 4 vCPUs (Intel Xeon).", "The learned potential PET-OMat, screening and relaxations of candidate slabs, 5 runs: from 2.6 min (at most 128 atoms, 1 face) to 18 min (at most 128 atoms, 14 faces) on 16 vCPUs, summing to 38 min.", "r²SCAN relaxation in a fixed cell, 9 runs (cell with vacuum): from 39 s (52 atoms, 6 k-points, 10 steps) to 2.0 min (130 atoms, 6 k-points, 10 steps) on 16 vCPUs (AMD EPYC), summing to 8.8 min.", "r²SCAN single point, 12 runs: from 21 s (52 atoms, 12 k-points, cell with vacuum) to 5.1 min (78 atoms, 70 k-points, cell with vacuum) on 16 vCPUs (AMD EPYC), summing to 12 min.", "r²SCAN single point, 7 runs: from 25 s (26 atoms, 36 k-points) to 50 s (52 atoms, 4 k-points, cell with vacuum) on 4 vCPUs (AMD EPYC), summing to 3.8 min.", "r²SCAN single point with band energies, 4 runs (cell with vacuum): from 78 s (78 atoms, 9 k-points, bands at 16 k-points) to 3.6 min (130 atoms, 6 k-points, bands at 14 k-points) on 16 vCPUs (AMD EPYC), summing to 8.1 min.", "r²SCAN single point with band energies, 2 runs (26 atoms, bands at 1 k-point): 17 s (16 k-points) and 19 s (24 k-points) on 4 vCPUs (AMD EPYC).", "HSE06 single point with band energies (26 atoms, 16 k-points, bands at 4 k-points): 42 s on 16 vCPUs (AMD EPYC).", "HSE06 single point, 3 runs (52 atoms, cell with vacuum): from 65 s (4 k-points) to 93 s (6 k-points) on 16 vCPUs (AMD EPYC), summing to 4.0 min.", "Together these used 19 vCPU-hours.", "These runs were for 6 cuts of its faces together."]}}